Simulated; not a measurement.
{"formula": "Ca2AlSi3", "space_group": "Imm2", "property": "relaxed structure and formation energy", "method": {"name": "r²SCAN", "program": "dft", "known_error": "On alloys and other crystals with few anions or none in our tests, it missed measured formation enthalpies by 0.05 eV per atom and volumes by 1.5% on average. Its competing phases and elements may have used any of our builds. Put on one zero, their energies agreed within 0.13 meV per atom in nine of ten, but about one magnetic run in fifty ended in another state."}, "notes": ["A learned potential took the relaxation's first steps, and DFT finished it. No distortion of lower symmetry was looked for, except any that an order of spins or orbitals brings, so the crystal may be unstable against one.", "The hull is built from a list of measured and predicted phases of these elements, in the same method. Most of those were relaxed by a learned potential and then loosely by DFT, which in a few left the potential's cell as it was.", "The states at the Fermi level are averaged over about 0.1 eV.", "A label such as Ca1 counts that element's sites, in the structure's order.", "The formation energy is relative to fcc Ca, fcc Al and diamond Si.", "Our list of phases has no other structure of this formula, so none was compared."], "structure": {"cell": {"a": 4.154, "b": 4.273, "c": 14.193}, "sites": [["Ca", "2a", 0, 0, 0], ["Ca", "2b", 0, 0.5, 0.2614], ["Al", "2a", 0, 0, 0.5899], ["Si", "2a", 0, 0, 0.4208], ["Si", "2b", 0, 0.5, 0.6745], ["Si", "2b", 0, 0.5, 0.8372]], "relaxed_in": "r²SCAN", "before_relaxation": {"source": "a calculated one from the Alexandria database", "space_group": "Imm2", "cell": {"a": 4.169, "b": 4.279, "c": 14.246}, "sites": [["Ca", "2a", 0, 0, 0], ["Ca", "2b", 0, 0.5, 0.2606], ["Al", "2a", 0, 0, 0.5894], ["Si", "2a", 0, 0, 0.4201], ["Si", "2b", 0, 0.5, 0.6743], ["Si", "2b", 0, 0.5, 0.8372]]}}, "values": {"formation_energy_eV_per_atom": -0.421, "energy_above_hull_meV_per_atom": 39, "cohesive_energy_eV_per_atom": 4.05, "band_gap_eV": 0.0, "states_at_fermi_level_per_eV_per_atom": 0.29, "unenhanced_sommerfeld_coefficient_mJ_per_K2_per_mol_of_atoms": 0.69, "density_g_per_cm3": 2.52, "volume_Å3_per_atom": 20.99, "magnetic_order": "none", "dimensions_of_bonding": 3, "is_polar": true, "nearest_neighbours_Å": {"Si–Si": 2.31, "Al–Si": 2.4, "Ca–Si": 3.11}, "neighbours": {"Ca1": "8 Si (2 at 3.15, 4 at 3.18 and 2 at 3.23 Å) and 4 Al at 3.24 Å", "Ca2": "10 Si (2 at 3.11, 4 at 3.17 and 4 at 3.22 Å) and 2 Al at 3.20 Å", "Al": "3 Si (1 at 2.40 and 2 at 2.45 Å) and 6 Ca (2 at 3.20 and 4 at 3.24 Å)", "Si1": "2 Si at 2.39 Å, 1 Al at 2.40 Å and 6 Ca (2 at 3.11 and 4 at 3.18 Å)", "Si2": "1 Si at 2.31 Å, 2 Al at 2.45 Å and 6 Ca (4 at 3.22 and 2 at 3.23 Å)", "Si3": "3 Si (1 at 2.31 and 2 at 2.39 Å) and 6 Ca (2 at 3.15 and 4 at 3.17 Å)"}, "shortest_distances_of_other_pairs_Å": {"Ca–Ca": 3.97}, "lowest_mixture_of_other_formulas": [{"formula": "Ca3Si4", "space_group": "P6_3/m", "share_of_atoms": 0.583, "formation_energy_eV_per_atom": -0.534, "structure_is_from": "the Materials Project"}, {"formula": "CaAl2Si2", "space_group": "P-3m1", "share_of_atoms": 0.417, "formation_energy_eV_per_atom": -0.356, "structure_is_from": "the Materials Project"}], "energy_above_that_mixture_meV_per_atom": 39}, "notes_on_the_results": {"notes": ["The relaxed crystal is itself among the listed phases, one from Alexandria.", "No moments survive from a start with parallel spins."]}, "run_times": {"relaxation_and_ground_state": ["The learned potential PET-MAD, first guess at the structure, which DFT may not use (6 atoms): 17 s on 4 vCPUs (Intel Xeon).", "r²SCAN single point, 4 runs (6 atoms): from 6 s (243 k-points, light settings) to 18 s (243 k-points, spin-polarised, light settings) on 4 vCPUs, summing to 41 s.", "r²SCAN relaxation, 2 runs (6 atoms): 15 s (288 k-points, 7 steps) and 22 s (768 k-points, 5 steps) on 4 vCPUs (Intel Xeon 6975P-C).", "r²SCAN single point with band energies (6 atoms, 392 k-points, bands at 296 k-points): 23 s on 4 vCPUs (AMD EPYC).", "Together these used 7.9 vCPU-minutes."]}}